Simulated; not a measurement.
{"formula": "YCu2ScO2Se2", "space_group": "P4mm", "property": "Pockels effect", "method": {"name": "r²SCAN perturbation theory for χ⁽²⁾, the Raman tensors, the Born charges and the vibrations at Γ, in a clamped cell at 0 K and at low optical frequency", "program": "The DFT code, with our own scripts for combining those by Veithen, Gonze and Ghosez's formula", "known_error": "In our tests on three crystals whose gaps in r²SCAN are under 1.5 eV, CdSe's r was 0.9 times the measured one, GaAs's 1.4 times, and CuCl's had the wrong sign."}, "notes": ["r is in Voigt's notation, with x, y and z along a, b and c. Symmetry gives the entries that aren't listed, and all change sign in the inverted crystal.", "Each largest value is over all polarisations of the light and directions of the field. The field's sense, which isn't given, is the one that makes r positive, and its parts' signs follow that.", "A field E changes the refractive index n by −n³rE/2.", "Copper's filled 3d levels lie too high in r²SCAN, which often makes the gap far too narrow, so the electrons' response may be several times too large.", "The remaining notes are on the crystal's structure and ground state.", "r²SCAN puts Cu's and Ag's filled d levels too high, so such a compound's gap is typically 0.6 to 1.1 eV too narrow, and can close."], "caution": "The crystal's structure or ground state is in some doubt; see the notes after the results.", "values": {"largest_r_pm_per_V": 5.7, "largest_n3r_pm_per_V": 121, "largest_n3r_over_the_permittivity_along_the_field_pm_per_V": 4.07, "of_the_largest_r": {"light_polarised": "at θ = 46° from z, at any φ", "field": "at θ = 79° from z and at the light's φ", "electrons_part_pm_per_V": 1.9, "ions_part_pm_per_V": 3.8, "clamped_permittivity_along_the_field": 33.8, "vibrations_that_give_most": [{"frequency_cm-1": 45, "part_pm_per_V": 2.33, "kinetic_energy": "35% on Cu, 24% on Y, 20% on Sc and 13% on Se"}, {"frequency_cm-1": 85, "part_pm_per_V": 1.57, "kinetic_energy": "56% on Cu and 44% on Se"}]}, "of_the_largest_n3r_over_the_permittivity": {"light_polarised": "at θ = 55° from z, at any φ", "field": "at θ = 38° from z and at the light's φ", "refractive_index": 2.793, "r_pm_per_V": 4.34, "electrons_part_pm_per_V": 1.88, "ions_part_pm_per_V": 2.46, "clamped_permittivity_along_the_field": 23.2, "vibrations_that_give_most": [{"frequency_cm-1": 45, "part_pm_per_V": 1.38, "kinetic_energy": "35% on Cu, 24% on Y, 20% on Sc and 13% on Se"}, {"frequency_cm-1": 85, "part_pm_per_V": 0.93, "kinetic_energy": "56% on Cu and 44% on Se"}]}, "r_pm_per_V": {"r51": 5.6, "r13": 2.02, "r33": 0.02}, "electrons_parts_pm_per_V": {"r51": 1.77, "r13": 1.54, "r33": 0.14}, "ions_parts_pm_per_V": {"r51": 3.83, "r13": 0.48, "r33": -0.13}, "refractive_indices_for_light_polarised": {"across c": 2.861, "along c": 2.671}}, "structure": {"cell": {"a": 3.777, "c": 8.738}, "sites": [["Y", "1a", 0, 0, 0], ["Cu", "2c", 0.5, 0, 0.3764], ["Sc", "1b", 0.5, 0.5, 0.7583], ["O", "2c", 0.5, 0, 0.8634], ["Se", "1a", 0, 0, 0.5595], ["Se", "1b", 0.5, 0.5, 0.1841]], "relaxed_in": "r²SCAN", "starting_structure": "a calculated one from the Open Quantum Materials Database"}, "ground_state": {"method": "r²SCAN", "program": "dft", "energy_above_hull_meV_per_atom": 52, "magnetic_order": "none"}, "notes_on_the_results": {"notes": ["The electrons' response keeps r²SCAN's own gap, which is about 1.4 eV on its k-mesh, though a mesh can miss the band edges. The cell is clamped, as above its acoustic resonances, so the part that a piezoelectric strain adds is left out.", "The product n³r is largest for about the same light and field as r.", "The remaining notes are on the crystal's structure and ground state.", "In a separate calculation of its elastic constants at 0 K, a strain lowered the structure's energy, so it came out mechanically unstable. These values are for it undistorted."]}, "run_times": {"this_property": ["r²SCAN DFPT Raman tensors and χ⁽²⁾ with their ground state (8 atoms, 108 k-points, 605-point k-mesh for the density and further k-points of its own for the field's response): 3.5 min on 16 vCPUs (AMD EPYC).", "r²SCAN DFPT Γ-point phonons, permittivity and Born charges with their ground state (8 atoms, 147 k-points, further k-points of its own for the field's response): 36 s on 16 vCPUs (AMD EPYC).", "r²SCAN DFPT Γ-point phonons with their ground state (8 atoms, 486 k-points): 30 s on 16 vCPUs (AMD EPYC).", "Together these used 74 vCPU-minutes."]}}